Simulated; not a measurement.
{"formula": "C6H6Cl2FeN2S2", "space_group": "C2/c", "property": "Bader charges", "method": {"name": "r²SCAN+rVV10, with Bader's analysis of the density", "program": "our DFT code", "known_error": "In our tests on over 100 crystals, our DFT code's and VASP's mean charges of an element differed by 0.01 e in the median, and by about 0.3 e at most, in perchlorates, where our DFT code's match a calculation with all the electrons."}, "notes": ["Sites are numbered by element in the order of the structure's list, and are given only where an element's atoms differ by 0.05 e or more.", "A Bader charge is not an oxidation state: in a salt it's usually smaller, and in an alloy it also counts how the atoms share the space.", "Our own script averages the atoms' charges, and gives any maximum of the density on a bond between two like atoms of a non-metal or metalloid to those atoms.", "The remaining notes are on the crystal's structure and ground state.", "Without a U, the gap in r²SCAN+rVV10 of a compound with moments on an open d shell can be several times too narrow.", "r²SCAN+rVV10 can choose the wrong magnetic order, or give one to a crystal that really has none."], "values": {"mean_charges_e": {"Fe": 1.39, "C": 0.2, "N": -1.32, "H": 0.13, "S": 0.36, "Cl": -0.71}, "charges_of_unlike_sites_e": {"C1": 0.4, "C2": 0.47, "C3": -0.28}, "mean_basin_volumes_Å3": {"Fe": 10.4, "C": 10.6, "N": 12.4, "H": 5.6, "S": 22.1, "Cl": 28.5}}, "structure": {"cell": {"a": 17.632, "b": 3.615, "c": 14.731, "beta": 95.48}, "sites": [["Fe", "4e", 0, 0.0394, 0.25], ["C", "8f", 0.0854, 0.1281, 0.0789], ["C", "8f", 0.1652, 0.0657, 0.6942], ["C", "8f", 0.2143, 0.0572, 0.6283], ["N", "8f", 0.092, 0.0394, 0.1659], ["H", "8f", 0.0331, 0.2259, 0.0428], ["H", "8f", 0.1788, 0.1486, 0.7643], ["H", "8f", 0.2257, 0.376, 0.3662], ["S", "8f", 0.1674, 0.0855, 0.0275], ["Cl", "8f", 0.064, 0.4632, 0.8468]], "relaxed_in": "r²SCAN+rVV10", "starting_structure": "a measured one from the Crystallography Open Database"}, "ground_state": {"method": "r²SCAN+rVV10", "program": "our DFT code", "energy_above_hull_meV_per_atom": 281, "magnetic_order": "antiferromagnetic"}, "notes_on_the_results": {"notes": ["The remaining notes are on the crystal's structure and ground state.", "Its volume ends 5% smaller than in the measured structure from which it began. The calculation leaves out thermal and zero-point expansion."]}, "run_times": {"this_property": ["Our DFT code, r²SCAN+rVV10 single point with Bader charges (76 atoms, 48 k-points, spin-polarised): 3.1 min on 16 vCPUs (AMD EPYC)."]}}